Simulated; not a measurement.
{"material": "amorphous SiO₂/largely crystalline HfO₂ with an oxide layer of 75% Mg and 25% Sc", "family": "dipole layers between amorphous silica and largely crystalline hafnia", "design": {"dopant": "Mg", "codopant": "Sc", "share": 25}, "added_cations_1e14_per_cm2": {"Mg": 5.44, "Sc": 1.81}, "method": "Learned potentials made this structure. NEP89 quenched the two films, and PET-MAD relaxed them, and then, with every mass set to 25 u, melted the middle of the stack at 5000 K, held it at 3200 K for 4.5 ps, cooled it to 1400 K in 9 ps and then to 100 K, and relaxed it. r²SCAN at 500 eV (PAW, Γ point, dipole correction) then relaxed it for up to 12 steps, towards 0.12 eV/Å. Atoms tagged 0 stayed where the potentials put them, and those tagged 2 moved as one body. The undoped stacks' and crystalline oxides' values were calculated beforehand in the DFT code, with the same PAW files. A threshold shift is the vacuum step of a blank, which is the same stack with a layer of HfO₂, less this stack's.", "check_against_measurements": "This method missed its check: for six elements, differences between mean shifts were 0.32 V off, where 0.25 was allowed and predicting no change gives 0.44. That supports a large change's direction, and not its size. The other quantities are unchecked. Measured with Sc alone, in other stacks: −0.05 V for a whole film of its oxide, with fixed charge taken out (Adachi et al., ECS Transactions 11(4), 157, 2007).", "limits": "There is no silicon channel, gate metal or fixed charge, and the layer was put at the interface by hand. The potentials have no explicit long-range electrostatics. PET-MAD's energies favour large dipoles more than r²SCAN's do, so it probably exaggerates differences between layers. The slab's free faces can set its gap. The melt's height is fixed by an assumed volume for each oxide, which the added thickness mostly repeats.", "note": "This is one small glass. Its step scatters from glass to glass by 0.6 to 1.2 V, depending on the layer, so only the mean of many is a prediction. A state's shares are as the DFT code divides it among the atoms, and another division would give other shares.", "zero_of_the_shifts": "The blank only adds HfO₂ to HfO₂, which should shift nothing, yet its vacuum step lies 0.26 ± 0.05 V from that of the stack with no layer, for an unknown cause. So the zero of these shifts is unsure by about that much, and those from the blank were mostly more negative than the measured ones.", "threshold_shift_of_all_cells_V": {"mean": -0.385, "standard_error": 0.079, "cells": 128, "mean_from_the_stack_with_no_layer": -0.121}, "r2SCAN": {"vacuum_step_hafnia_less_silica_eV": -0.319, "slab_gap_eV": 4.035, "highest_filled_state_shares": {"O": 0.93, "Si": 0.0, "Hf": 0.06, "Mg": 0.0, "Sc": 0.0}, "lowest_empty_state_shares": {"O": 0.43, "Si": 0.08, "Hf": 0.06, "Mg": 0.04, "Sc": 0.39}, "threshold_shift_V": -0.477, "largest_force_left_eV_per_angstrom": 0.735, "dopants": {"Mg": {"effective_coordination_number": 4.27, "oxygen_bond_angstrom": 1.996, "share_of_its_oxygens_on_Si": 0.35, "share_of_its_oxygens_on_Hf": 0.77}, "Sc": {"effective_coordination_number": 4.24, "oxygen_bond_angstrom": 2.086, "share_of_its_oxygens_on_Si": 0.38, "share_of_its_oxygens_on_Hf": 0.62}}, "Si_O_Si_bridges": 42, "oxygens_on_one_Si": 12, "O_O_bonds": 0}, "structure_from_the_learned_potentials": {"cell_angstrom": [10.5, 10.5, 28.0], "elements": "O Si O O Si O O O Si O O O Si Si O O Si O O Si Si Si O O O O O O O Si Si O O Si O Si Si O Si O O O O O O O Si O O Si O Si O Si O Si O O O Si O O O Si O O Si Si O O O O O O Hf O O Hf O Hf O Hf O O Hf O O O O O O Hf O O Hf Hf O O Hf O Hf O O O O O O Hf Hf Hf O Hf O Hf Hf O Hf O O O O Hf O O O Hf Hf O O Hf O O O Hf O O Hf O O O Hf O O O Mg Sc Mg O O Mg O O O O Mg Mg Sc O O Mg O", "tags": "11101001111001111000000001101101110011010000100011111010011010010000101122212222121121212211212111112211211111222112112211221221122212111222122111111111111111111", "positions_angstrom": [[1.364, 6.26, 12.873], [1.217, 4.733, 13.56], [5.94, 6.12, 9.175], [5.727, 4.44, 7.375], [4.923, 8.757, 11.486], [9.86, 3.636, 5.975], [4.069, 10.345, 7.714], [10.373, 4.521, 14.335], [2.306, 0.667, 14.338], [6.952, 3.891, 9.784], [7.6, 7.717, 10.448], [3.89, 1.062, 5.372], [5.192, 7.603, 6.16], [5.9, 1.141, 10.988], [0.921, 4.537, 9.828], [3.191, 5.829, 9.269], [1.562, 5.953, 9.315], [2.062, 2.992, 5.724], [9.553, 6.292, 6.133], [6.739, 4.906, 8.533], [4.602, 10.347, 6.169], [10.162, 10.208, 6.601], [0.714, 2.523, 7.912], [4.682, 3.587, 5.287], [3.867, 2.398, 7.63], [7.966, 10.008, 15.086], [2.108, 0.955, 12.583], [0.279, 1.008, 5.804], [8.811, 2.131, 9.145], [8.536, 8.683, 9.481], [3.622, 2.554, 6.01], [1.191, 7.12, 10.376], [4.553, 1.665, 11.817], [7.977, 7.0, 11.87], [6.201, 0.14, 6.336], [4.479, 6.776, 9.003], [0.497, 7.219, 11.844], [0.518, 1.875, 10.408], [4.22, 1.172, 8.656], [3.074, 1.028, 9.857], [7.399, 4.626, 5.399], [4.439, 8.884, 5.462], [8.222, 4.952, 7.846], [5.248, 6.187, 5.365], [5.629, 1.318, 9.409], [1.017, 6.368, 7.841], [5.783, 4.693, 5.783], [9.318, 7.638, 8.469], [1.292, 3.654, 12.256], [0.39, 3.479, 10.938], [3.575, 9.647, 11.642], [3.236, 0.694, 11.448], [2.936, 9.668, 14.53], [8.778, 4.847, 6.3], [6.092, 10.029, 11.335], [7.301, 9.563, 6.839], [8.658, 9.953, 6.06], [0.786, 0.936, 14.779], [9.54, 6.516, 11.734], [10.303, 7.266, 7.225], [7.248, 1.91, 11.377], [10.142, 0.188, 8.155], [4.367, 7.405, 7.53], [8.092, 2.923, 10.362], [7.586, 9.566, 8.442], [0.325, 8.695, 6.571], [10.347, 1.604, 8.923], [0.586, 2.57, 6.296], [9.284, 3.641, 11.2], [6.732, 8.081, 6.436], [9.402, 9.577, 10.484], [4.59, 7.924, 10.161], [9.006, 9.58, 20.698], [5.507, 6.858, 20.898], [2.008, 8.332, 22.283], [9.01, 5.308, 16.886], [3.749, 1.936, 22.707], [0.254, 0.495, 21.177], [5.5, 4.328, 20.701], [0.254, 5.744, 21.184], [3.386, 3.057, 18.261], [5.509, 8.331, 22.288], [3.76, 5.451, 19.1], [0.232, 3.222, 18.149], [7.255, 0.494, 21.184], [4.154, 7.164, 15.017], [7.253, 1.933, 22.712], [7.398, 5.755, 19.018], [0.257, 9.627, 22.65], [2.005, 6.857, 20.895], [5.386, 2.616, 16.791], [8.937, 4.17, 18.636], [2.003, 1.608, 20.891], [3.637, 8.321, 18.178], [9.001, 3.08, 22.288], [2.134, 9.576, 18.589], [3.868, 0.289, 19.087], [5.981, 8.148, 16.967], [5.96, 2.175, 15.044], [8.73, 7.903, 17.48], [2.001, 3.079, 22.284], [7.26, 9.627, 22.66], [0.285, 0.263, 19.165], [7.97, 2.57, 15.09], [3.756, 7.187, 22.707], [8.059, 8.119, 13.031], [5.396, 3.852, 13.979], [5.325, 3.945, 18.455], [9.275, 0.961, 15.096], [7.189, 6.553, 17.161], [0.253, 1.932, 22.708], [3.755, 5.744, 21.182], [9.006, 6.858, 20.896], [7.513, 9.951, 13.191], [1.96, 4.412, 18.599], [9.004, 1.61, 20.895], [0.125, 6.786, 17.229], [5.458, 5.396, 17.122], [3.759, 9.63, 22.659], [0.258, 7.185, 22.712], [1.944, 5.787, 17.161], [9.144, 9.629, 18.476], [5.512, 9.578, 20.702], [5.505, 1.606, 20.898], [2.663, 4.616, 14.202], [9.008, 8.331, 22.285], [7.254, 5.743, 21.186], [7.153, 5.954, 15.11], [0.522, 8.373, 18.36], [3.754, 0.494, 21.181], [7.244, 4.376, 22.662], [2.011, 9.579, 20.698], [0.766, 7.601, 15.543], [5.501, 3.082, 22.287], [7.256, 10.256, 18.92], [2.086, 0.408, 17.143], [5.381, 9.534, 18.412], [8.995, 4.33, 20.704], [7.258, 7.184, 22.713], [2.001, 4.328, 20.701], [5.626, 5.953, 13.941], [0.246, 4.376, 22.658], [3.75, 4.379, 22.659], [7.26, 3.193, 18.574], [0.012, 10.308, 11.879], [4.948, 9.206, 15.222], [3.739, 1.451, 17.2], [6.899, 5.886, 12.348], [9.136, 0.555, 13.03], [0.566, 1.434, 17.657], [5.001, 0.0, 16.673], [9.454, 0.531, 17.029], [3.434, 1.751, 14.778], [5.293, 8.022, 12.86], [8.649, 4.544, 15.071], [3.833, 6.569, 17.266], [2.118, 7.778, 14.284], [0.801, 8.63, 12.561], [0.142, 5.607, 19.079], [3.6, 3.175, 13.462], [5.812, 0.35, 14.026]]}, "structure_after_r2SCAN": {"cell_angstrom": [10.5, 10.5, 28.0], "elements": "O Si O O Si O O O Si O O O Si Si O O Si O O Si Si Si O O O O O O O Si Si O O Si O Si Si O Si O O O O O O O Si O O Si O Si O Si O Si O O O Si O O O Si O O Si Si O O O O O O Hf O O Hf O Hf O Hf O O Hf O O O O O O Hf O O Hf Hf O O Hf O Hf O O O O O O Hf Hf Hf O Hf O Hf Hf O Hf O O O O Hf O O O Hf Hf O O Hf O O O Hf O O Hf O O O Hf O O O Mg Sc Mg O O Mg O O O O Mg Mg Sc O O Mg O", "tags": "11101001111001111000000001101101110011010000100011111010011010010000101122212222121121212211212111112211211111222112112211221221122212111222122111111111111111111", "positions_angstrom": [[1.66, 6.466, 12.763], [1.586, 4.915, 13.39], [5.932, 6.108, 9.199], [5.727, 4.44, 7.375], [4.984, 8.727, 11.357], [9.86, 3.636, 5.975], [4.069, 10.345, 7.714], [10.838, 4.691, 14.329], [2.771, 1.054, 14.736], [6.959, 3.871, 9.778], [7.704, 7.697, 10.415], [3.89, 1.062, 5.372], [5.192, 7.603, 6.16], [6.034, 1.064, 10.855], [0.914, 4.54, 9.723], [3.208, 5.807, 9.272], [1.578, 5.961, 9.299], [2.062, 2.992, 5.724], [9.553, 6.292, 6.133], [6.739, 4.906, 8.533], [4.602, 10.347, 6.169], [10.162, 10.208, 6.601], [0.714, 2.523, 7.912], [4.682, 3.587, 5.287], [3.867, 2.398, 7.63], [8.484, 10.442, 14.784], [2.467, 1.244, 12.736], [0.279, 1.008, 5.804], [8.841, 2.18, 9.082], [8.569, 8.72, 9.48], [3.622, 2.554, 6.01], [1.194, 7.158, 10.296], [4.811, 1.728, 11.738], [8.097, 7.179, 11.914], [6.201, 0.14, 6.336], [4.479, 6.776, 9.003], [0.707, 7.415, 11.826], [0.561, 1.891, 10.386], [4.22, 1.172, 8.656], [3.182, 1.021, 9.939], [7.399, 4.626, 5.399], [4.439, 8.884, 5.462], [8.222, 4.952, 7.846], [5.248, 6.187, 5.365], [5.694, 1.324, 9.298], [1.017, 6.368, 7.841], [5.783, 4.693, 5.783], [9.318, 7.638, 8.469], [1.387, 3.819, 12.129], [0.443, 3.528, 10.897], [3.744, 9.711, 11.769], [3.437, 0.781, 11.573], [3.349, 10.016, 14.577], [8.778, 4.847, 6.3], [6.179, 9.957, 11.171], [7.301, 9.563, 6.839], [8.658, 9.953, 6.06], [1.25, 1.655, 14.874], [9.698, 6.859, 11.957], [10.303, 7.266, 7.225], [7.423, 1.776, 11.266], [10.142, 0.188, 8.155], [4.367, 7.405, 7.53], [8.15, 2.948, 10.33], [7.586, 9.566, 8.442], [0.325, 8.695, 6.571], [10.347, 1.604, 8.923], [0.586, 2.57, 6.296], [9.334, 3.693, 11.143], [6.732, 8.081, 6.436], [9.355, 9.679, 10.52], [4.525, 8.079, 9.962], [9.614, 10.182, 20.355], [6.114, 7.46, 20.554], [2.615, 8.934, 21.94], [9.56, 5.852, 16.584], [4.356, 2.538, 22.363], [0.861, 1.097, 20.833], [6.108, 4.93, 20.357], [0.861, 6.346, 20.84], [3.988, 3.668, 18.046], [6.116, 8.933, 21.944], [4.342, 6.097, 18.765], [0.847, 3.761, 17.814], [7.862, 1.096, 20.841], [4.612, 7.615, 14.933], [7.86, 2.535, 22.369], [7.883, 6.298, 18.678], [0.864, 10.229, 22.307], [2.612, 7.459, 20.552], [5.986, 3.194, 16.636], [9.564, 4.708, 18.31], [2.611, 2.21, 20.548], [4.226, 8.984, 17.744], [9.608, 3.682, 21.944], [2.707, 10.173, 18.242], [4.445, 0.889, 18.726], [6.581, 8.742, 16.734], [6.357, 2.381, 14.968], [9.302, 8.446, 17.215], [2.609, 3.682, 21.941], [7.868, 10.229, 22.317], [0.942, 0.869, 18.762], [8.336, 2.953, 14.829], [4.364, 7.79, 22.363], [7.846, 8.401, 12.948], [5.802, 4.048, 13.862], [5.957, 4.584, 18.169], [9.712, 1.475, 14.784], [7.757, 7.099, 16.822], [0.861, 2.535, 22.365], [4.362, 6.346, 20.838], [9.613, 7.46, 20.553], [7.958, 10.342, 12.921], [2.541, 4.987, 18.274], [9.611, 2.213, 20.551], [0.668, 7.316, 16.88], [5.982, 5.968, 16.748], [4.366, 10.232, 22.315], [0.866, 7.787, 22.368], [2.498, 6.34, 16.815], [9.754, 10.183, 18.159], [6.12, 10.18, 20.358], [6.112, 2.209, 20.555], [3.106, 4.768, 13.836], [9.615, 8.933, 21.941], [7.861, 6.345, 20.842], [7.629, 6.351, 14.874], [1.159, 8.955, 17.936], [4.361, 1.096, 20.838], [7.852, 4.978, 22.318], [2.618, 10.181, 20.354], [1.203, 8.058, 15.135], [6.108, 3.684, 21.943], [7.868, 10.861, 18.621], [2.742, 0.97, 16.635], [6.027, 10.161, 18.128], [9.603, 4.932, 20.36], [7.866, 7.786, 22.369], [2.609, 4.931, 20.358], [5.941, 6.116, 13.901], [0.854, 4.978, 22.314], [4.357, 4.981, 22.315], [7.891, 3.76, 18.266], [0.333, 10.515, 11.624], [5.403, 9.615, 15.133], [4.369, 2.056, 17.056], [7.203, 5.92, 12.335], [9.658, 0.968, 12.784], [1.103, 1.996, 17.098], [5.746, 0.676, 16.369], [9.916, 1.052, 16.732], [4.063, 2.086, 14.763], [5.16, 7.638, 12.481], [9.036, 4.93, 14.808], [4.358, 7.143, 16.974], [2.686, 8.142, 13.994], [1.123, 8.876, 12.326], [0.726, 6.185, 18.742], [4.089, 3.288, 13.23], [6.236, 0.505, 13.75]]}, "run_times": ["melt and quench of 2 cells with the learned potential PET-MAD, 64 runs (161 atoms): 1,972 to 5,791 s each on 4 vCPUs (AMD EPYC, Intel Xeon).", "r²SCAN relaxation, 128 runs (161 atoms): 85 to 767 s each on 16 vCPUs (AMD EPYC, Intel Xeon).", "HSE06 single point, 4 runs (161 atoms): 411 to 1,130 s each on 16 vCPUs (AMD EPYC, Intel Xeon)."]}